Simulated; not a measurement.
{"formula": "CoNi2Rh", "space_group": "Ama2", "property": "Bader charges", "method": {"name": "r²SCAN, with Bader's analysis of the density", "program": "our DFT code", "known_error": "In our tests on over 100 crystals, our DFT code's and VASP's mean charges of an element differed by 0.01 e in the median, and by about 0.3 e at most, in perchlorates, where our DFT code's match a calculation with all the electrons."}, "notes": ["Sites are numbered by element in the order of the structure's list, and are given only where an element's atoms differ by 0.05 e or more.", "A Bader charge is not an oxidation state: in a salt it's usually smaller, and in an alloy it also counts how the atoms share the space.", "Our own script averages the atoms' charges, and gives any maximum of the density on a bond between two like atoms of a non-metal or metalloid to those atoms.", "Electrons between the atoms, as in an electride, count as an atom's unless the density has a maximum there.", "The remaining notes are on the crystal's structure and ground state.", "r²SCAN puts the magnetic metals Cr, Fe and Co too low in energy beside many of their compounds, so one that has been made can seem unstable, most of all where that element is among its competing phases.", "r²SCAN can give a metal moments that are too large, or that the real one lacks, and can choose the wrong order."], "caution": "The crystal's structure or ground state is in some doubt; see the notes after the results.", "values": {"mean_charges_e": {"Co": 0.28, "Ni": 0.04, "Rh": -0.36}, "charges_of_unlike_sites_e": {"Ni1": 0.07, "Ni2": 0.02}, "mean_basin_volumes_Å3": {"Co": 10.3, "Ni": 10.6, "Rh": 14.7}}, "structure": {"cell": {"a": 4.087, "b": 8.823, "c": 5.127}, "sites": [["Co", "4b", 0.25, 0.0826, 0], ["Ni", "4b", 0.25, 0.0821, 0.4843], ["Ni", "4b", 0.25, 0.3368, 0.7464], ["Rh", "4b", 0.25, 0.3356, 0.2424]], "relaxed_in": "r²SCAN", "starting_structure": "a calculated one from the Alexandria database"}, "ground_state": {"method": "r²SCAN", "program": "our DFT code", "energy_above_hull_meV_per_atom": 2, "magnetic_order": "ferromagnetic"}, "notes_on_the_results": {"notes": ["The remaining notes are on the crystal's structure and ground state.", "The ground state leaves out spin–orbit coupling, which is strong on Rh, and can change or remove the moments, and with them the order and any gap."]}, "run_times": {"this_property": ["Our DFT code, r²SCAN single point with Bader charges (8 atoms, 1,000 k-points, spin-polarised): 82 s on 16 vCPUs (AMD EPYC)."]}}